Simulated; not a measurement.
{"formula": "Ti2Rh5Al", "space_group": "Pbam", "property": "electric field gradients and quadrupole couplings", "method": {"name": "r²SCAN", "program": "dft", "known_error": "In our tests on 74 crystals, 83 quadrupole couplings of various elements lay typically 10% from the measured ones, and within 25% four times in five, though small ones can be far off."}, "notes": ["The gradients are for atoms at rest. Vzz is the tensor's principal value of largest size. A coupling is the size of eQVzz/h, for the isotope's tabulated quadrupole moment Q (Stone, IAEA, INDC(NDS)-0833, 2021). A site's number counts its element's sites in the structure's order."], "caution": "Some of these results are doubtful; see the notes after them.", "structure": {"cell": {"a": 5.338, "b": 10.499, "c": 3.977}, "sites": [["Ti", "4g", 0.177, 0.1394, 0], ["Rh", "2b", 0, 0, 0.5], ["Rh", "4g", 0.1893, 0.39, 0], ["Rh", "4h", 0.0763, 0.7442, 0.5], ["Al", "2d", 0, 0.5, 0.5]], "relaxed_in": "r²SCAN", "starting_structure": "a calculated one from the Alexandria database"}, "values": {"sites": {"Ti": {"Vzz_1e21_V_per_m2": -0.72, "asymmetry": 0.23, "isotope": "49Ti", "quadrupole_coupling_size_MHz": 4.28, "highest_NQR_line_MHz": 0.913}, "Rh1": {"Vzz_1e21_V_per_m2": -5.7, "asymmetry": 0.41}, "Rh2": {"Vzz_1e21_V_per_m2": -6.22, "asymmetry": 0.08}, "Rh3": {"Vzz_1e21_V_per_m2": -6.23, "asymmetry": 0.35}, "Al": {"Vzz_1e21_V_per_m2": 1.33, "asymmetry": 0.55, "Vzz_axis": "at 80° to its shortest bond (to Rh)", "isotope": "27Al", "quadrupole_coupling_size_MHz": 4.71, "highest_NQR_line_MHz": 1.34}}}, "ground_state": {"method": "r²SCAN", "program": "dft", "energy_above_hull_meV_per_atom": 0, "magnetic_order": "none"}, "notes_on_the_results": {"notes": ["By Löwdin's projections, Al's p orbital along the axis of Vzz holds 0.80 electrons, and the two across it 0.84 each on average. These counts move charge from anions to cations, so they compare only between sites with like neighbours, and to about 0.03 electron. In our tests an imbalance of under 0.2 electron followed the gradient poorly.", "At Ti, Rh1, Rh2 and Rh3, a coarser mesh of k-points may change the gradient by up to a quarter, or by 0.04 × 10²¹ V/m² where it is small."]}, "run_times": {"this_property": ["r²SCAN single point with electric field gradients, 2 runs (16 atoms): 12 s (420 k-points) and 21 s (864 k-points) on 16 vCPUs (AMD EPYC).", "r²SCAN single point (16 atoms, 420 k-points): 19 s on 16 vCPUs (AMD EPYC).", "Together these used 14 vCPU-minutes."]}}